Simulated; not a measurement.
{"material": "amorphous Sn₄₄In₂₉Ga₂₇ oxide", "family": "amorphous oxide semiconductors", "design": {"base": "Sn", "second": "In", "second_percent": 29, "third": "Ga", "third_percent": 27, "fourth": null, "fourth_percent": 0}, "nominal_atomic_percent": {"Ga": 9.93, "In": 10.66, "O": 63.24, "Sn": 16.18}, "method": "One cell of this glass, which learned potentials quenched from the melt and DFT then relaxed. One cell's values scatter about the glass's. Springs kept the hot anions from pairing. So fast a quench leaves more disorder than a real glass has, and the composition may really crystallise or unmix. VASP then calculated the cells in r²SCAN+rVV10 at one k-point, without spin. A cell counts as relaxed if no force is over 0.15 eV/Å. A learned potential proposes how the ions follow a strain or a field, and directions in which it slides are pinned. That can leave one cell's modulus a fifth too high. The moduli are Voigt's averages, an upper bound. Neighbours are counted within 1.32 times the cation's usual distance to its three nearest anions, and their means are over the cations. The mean bond length averages each kind of bond's median. The formation energy is from the elements' crystals and molecules, whose runs had their own cutoff and k-meshes, with no correction. The electrons' responses are plain r²SCAN's. ε∞ is from our DFT code, by perturbation theory on a 3×3×3 mesh, with the cells as VASP had relaxed them. The ions' part of κ is VASP's, with Born charges from a finite field at one k-point. The spectrum is VASP's, of independent electrons on a 3×3×3 mesh, with the empty bands raised by HSE06's shift. Tauc's line is fitted where α is 30,000 to 200,000 per cm, and no gap is given where it ends well below the cells' lowest transitions. The index is at 633 nm, from our DFT code's ε∞, with that spectrum's dispersion.", "check_against_measurements": {"summary": "Against measurements on dense films and bulk glasses of oxides and oxynitrides, this method's mean error, and its root-mean-square error in a change, were: density 1% low and 5% (45 cases); Young's modulus 18% low and 21% (29 cases); index 1% high and 3% (34 cases); dielectric constant κ 3% low and 37% (76 cases); Tauc gap 13% low and 23% (31 cases, and 1 with no value). Over amorphous materials of all sorts, they were 1% high and 2% for 50 bond lengths, and 1% high and 13% for 53 coordination numbers. No formation energy or thermal conductivity was compared. Those cases had ε∞ from VASP's finite field at one k-point, so the index and κ with our DFT code's ε∞ haven't been compared with measurements.", "properties": {"density": {"bar": "met", "least_change_taken_as_resolved": "12%"}, "Young's modulus": {"bar": "missed, with an error in a change of 21% (23% among films), against a bar of 11% and 64% for predicting no change", "least_change_taken_as_resolved": "26%"}, "refractive index": {"bar": "missed, with an error in a change of 4.1% among films, against a bar of 3.5% and 19% for predicting no change", "least_change_taken_as_resolved": "7%"}, "dielectric constant κ": {"bar": "missed, with an error in a change of 37% (45% among films), against a bar of 15% and 90% for predicting no change", "least_change_taken_as_resolved": "57%"}, "mean bond length": {"bar": "missed, with an error in a change of 2.7% among films, against a bar of 2% and 22% for predicting no change", "least_change_taken_as_resolved": "4%"}, "mean coordination number": {"bar": "missed, with an error in a change of 13% (15% among films), against a bar of 10% and 69% for predicting no change", "least_change_taken_as_resolved": "17%"}}}, "atoms_in_the_cell": {"Ga": 10, "In": 10, "O": 62, "Sn": 16}, "density_g_per_cm3": 6.375, "youngs_modulus_gpa": 116.699, "mean_coordination": 5.417, "mean_bond_length_angstrom": 2.047, "formation_energy_ev_per_atom": -1.828, "static_dielectric_constant": 14.416, "refractive_index": 2.099, "bulk_modulus_gpa": 120.619, "shear_modulus_gpa": 43.585, "electronic_dielectric_constant": 4.198, "hse06_gap_between_levels_at_gamma_ev": 2.511, "failures": [], "structure_from_the_learned_potential": {"cubic_cell_side_angstrom": 10.743, "positions_angstrom": {"Ga": [[0.762, 8.87, 5.799], [1.948, 9.02, 8.893], [0.936, 4.977, 2.174], [8.129, 0.651, 5.241], [4.568, 4.385, 7.618], [0.43, 1.216, 4.056], [3.929, 8.517, 3.817], [5.337, 0.074, 3.556], [2.144, 3.04, 5.793], [5.31, 5.396, 10.567]], "In": [[8.302, 9.2, 7.571], [4.346, 5.198, 2.912], [2.91, 0.195, 6.168], [6.67, 3.098, 3.738], [2.202, 6.127, 10.402], [0.081, 0.965, 7.897], [8.438, 5.505, 2.151], [5.05, 8.056, 8.483], [2.841, 6.355, 5.796], [6.412, 6.041, 5.827]], "O": [[0.636, 2.087, 9.663], [1.126, 10.487, 4.88], [2.151, 8.087, 4.547], [5.579, 9.07, 2.901], [8.564, 5.892, 5.297], [2.175, 10.26, 10.461], [6.901, 0.975, 1.589], [0.6, 5.418, 5.981], [8.217, 9.282, 1.035], [6.405, 4.309, 7.179], [9.238, 0.112, 6.669], [1.207, 1.32, 2.357], [4.8, 0.73, 10.222], [9.697, 2.879, 7.826], [4.582, 2.415, 8.153], [5.308, 8.704, 0.164], [2.357, 4.251, 3.08], [1.271, 9.973, 7.451], [1.779, 7.609, 7.048], [0.617, 7.731, 9.516], [4.296, 6.767, 4.271], [1.889, 1.809, 7.112], [3.003, 8.912, 2.182], [10.471, 8.192, 4.129], [1.227, 5.147, 8.682], [5.837, 3.579, 0.044], [9.371, 6.674, 0.57], [3.358, 4.35, 6.173], [4.667, 6.44, 7.04], [9.443, 1.375, 0.939], [9.925, 8.101, 6.619], [2.981, 1.852, 4.609], [7.877, 3.543, 2.129], [1.311, 6.741, 1.708], [6.525, 9.554, 8.512], [4.05, 10.085, 7.774], [7.168, 8.027, 6.111], [10.311, 10.355, 9.703], [6.789, 1.161, 6.744], [2.726, 2.428, 0.628], [0.807, 4.552, 0.408], [9.351, 5.486, 8.328], [9.358, 1.2, 3.806], [10.157, 4.931, 3.189], [8.582, 8.008, 9.227], [4.137, 0.586, 2.245], [6.593, 1.149, 4.235], [7.267, 1.804, 9.214], [8.297, 3.07, 5.442], [0.037, 9.604, 1.543], [6.225, 6.286, 9.163], [8.115, 9.796, 4.086], [6.206, 5.05, 4.033], [4.287, 10.007, 4.868], [8.649, 4.099, 10.337], [6.78, 6.196, 0.868], [0.482, 2.869, 4.944], [3.23, 7.812, 9.478], [3.907, 4.659, 9.362], [4.824, 3.193, 2.696], [7.75, 7.258, 3.016], [3.964, 5.876, 0.97]], "Sn": [[6.652, 8.138, 1.534], [7.717, 2.807, 7.452], [9.863, 8.607, 10.657], [7.59, 2.474, 0.411], [8.12, 6.114, 9.786], [9.871, 4.369, 5.113], [3.042, 2.296, 2.623], [10.551, 3.916, 9.479], [1.149, 8.393, 2.756], [0.596, 0.754, 0.421], [8.557, 0.114, 2.291], [3.935, 10.044, 0.701], [8.615, 7.888, 4.711], [5.613, 0.57, 8.33], [4.152, 2.676, 10.104], [0.165, 6.558, 7.661]]}}, "structure_relaxed_by_dft": {"cubic_cell_side_angstrom": 10.726, "positions_angstrom": {"Ga": [[0.765, 8.848, 5.8], [1.958, 9.01, 8.867], [0.923, 4.979, 2.184], [8.118, 0.662, 5.238], [4.565, 4.4, 7.603], [0.429, 1.22, 4.045], [3.944, 8.503, 3.816], [5.336, 0.093, 3.523], [2.139, 3.049, 5.783], [5.287, 5.38, 10.554]], "In": [[8.29, 9.199, 7.568], [4.359, 5.197, 2.901], [2.906, 0.198, 6.147], [6.673, 3.092, 3.735], [2.183, 6.121, 10.393], [0.087, 0.97, 7.878], [8.393, 5.487, 2.177], [5.051, 8.039, 8.482], [2.841, 6.345, 5.781], [6.387, 6.047, 5.787]], "O": [[0.641, 2.083, 9.644], [1.126, 10.444, 4.829], [2.172, 8.048, 4.538], [5.58, 9.061, 2.886], [8.555, 5.897, 5.328], [2.168, 10.252, 10.433], [6.874, 0.954, 1.627], [0.621, 5.405, 5.972], [8.199, 9.273, 1.009], [6.399, 4.31, 7.141], [9.246, 0.112, 6.653], [1.197, 1.337, 2.336], [4.788, 0.726, 10.201], [9.688, 2.88, 7.806], [4.571, 2.411, 8.114], [5.315, 8.688, 0.153], [2.359, 4.264, 3.094], [1.275, 9.967, 7.42], [1.785, 7.594, 7.049], [0.62, 7.713, 9.503], [4.337, 6.749, 4.281], [1.897, 1.812, 7.109], [3.004, 8.889, 2.172], [10.471, 8.132, 4.137], [1.229, 5.124, 8.666], [5.805, 3.552, 0.052], [9.341, 6.652, 0.576], [3.369, 4.349, 6.141], [4.66, 6.427, 7.039], [9.41, 1.359, 0.917], [9.906, 8.089, 6.624], [2.955, 1.843, 4.592], [7.869, 3.516, 2.114], [1.288, 6.749, 1.704], [6.515, 9.541, 8.508], [4.029, 10.063, 7.769], [7.142, 8.031, 6.112], [10.299, 10.326, 9.675], [6.802, 1.144, 6.756], [2.71, 2.446, 0.62], [0.786, 4.54, 0.416], [9.332, 5.475, 8.308], [9.333, 1.217, 3.791], [10.124, 4.918, 3.202], [8.558, 7.985, 9.214], [4.116, 0.592, 2.22], [6.56, 1.16, 4.269], [7.245, 1.801, 9.208], [8.283, 3.06, 5.442], [0.032, 9.595, 1.547], [6.211, 6.257, 9.144], [8.116, 9.782, 4.089], [6.274, 5.074, 3.958], [4.29, 10.004, 4.86], [8.61, 4.074, 10.293], [6.744, 6.174, 0.885], [0.47, 2.865, 4.947], [3.232, 7.795, 9.478], [3.881, 4.653, 9.346], [4.816, 3.186, 2.727], [7.779, 7.28, 3.003], [3.933, 5.873, 0.976]], "Sn": [[6.652, 8.122, 1.524], [7.704, 2.813, 7.454], [9.849, 8.579, 10.639], [7.562, 2.446, 0.416], [8.102, 6.09, 9.772], [9.849, 4.366, 5.126], [3.034, 2.303, 2.613], [10.527, 3.907, 9.469], [1.152, 8.396, 2.764], [0.592, 0.754, 0.416], [8.553, 0.099, 2.29], [3.927, 10.014, 0.689], [8.607, 7.884, 4.723], [5.596, 0.567, 8.313], [4.124, 2.666, 10.063], [0.17, 6.541, 7.652]]}}, "run_times": ["r²SCAN response to a field in our DFT code, 4 runs (98 atoms): 28 to 29 s each on one H100."]}